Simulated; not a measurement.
{"formula": "SrCa2Rh3O8", "space_group": "R3m", "property": "magnetic ground state among collinear orders", "method": {"name": "r²SCAN", "program": "dft", "known_error": "On oxides and halides that come out as metals without a U in our tests, it told rightly whether a magnet has a net moment or is an antiferromagnet in 25 of 44, and gave moments to 32 of 38 that have no magnetic order. Its competing phases and elements may have used any of our builds. Put on one zero, their energies agreed within 0.13 meV per atom in nine of ten, but about one magnetic run in fifty ended in another state."}, "notes": ["The moments are spins alone, and a site's is that within a sphere whose radius is about 0.4 of its atom's shortest bond.", "A label such as O3 counts that element's sites, in the structure's order.", "Without a U, r²SCAN can turn an insulating oxide or halide with moments into a metal.", "r²SCAN can give a metal moments that are too large, or that the real one lacks, and can choose the wrong order."], "caution": "Some of these results are doubtful; see the notes after them.", "values": {"magnetic_order": "antiferromagnetic", "kind_of_order_is_decided_in_this_method": false, "net_moment_μB_per_formula_unit": 0.0, "site_moments_μB": {"Rh": [0.18, -0.18], "O3": [0.05, -0.05], "O4": [0.04, -0.04]}, "list_of_orders": [{"order": "the ground state's order (spins opposed in none of the Rh–Rh pairs at 3.22 Å, none at 5.56 Å and all at 5.59 Å)", "energy_meV_per_magnetic_atom": -1.0}, {"order": "parallel spins", "energy_meV_per_magnetic_atom": 0}, {"order": "spins opposed in 2/3 of the Rh–Rh pairs at 3.22 Å, 2/3 at 5.56 Å and 1/3 at 5.59 Å (0.2 μB on only 2/3 of the Rh)", "energy_meV_per_magnetic_atom": 3.6}, {"order": "no moments", "energy_meV_per_magnetic_atom": 8.3}]}, "structure": {"cell": {"a": 6.416, "c": 15.828}, "sites": [["Sr", "3a", 0, 0, 0], ["Ca", "3a", 0, 0, 0.24], ["Ca", "3a", 0, 0, 0.6196], ["Rh", "9b", 0.1675, 0.8325, 0.4545], ["O", "3a", 0, 0, 0.3899], ["O", "3a", 0, 0, 0.849], ["O", "9b", 0.1444, 0.8556, 0.7231], ["O", "9b", 0.1831, 0.8169, 0.187]], "relaxed_in": "r²SCAN", "starting_structure": "a calculated one from the Alexandria database"}, "ground_state": {"method": "r²SCAN", "program": "dft", "energy_above_hull_meV_per_atom": 86}, "notes_on_the_results": {"notes": ["By their coarse meshes of k-points, the list's energies can be several meV off.", "The magnetic order is undecided, since the lowest states are too close to rank with confidence. One of them has a net moment of 1.0 μB per formula unit, and the values are for another. Spins are parallel out to 5.56 Å, and opposed in all of the Rh–Rh pairs at 5.59 Å and in none at 6.42 Å. The spins form alternating (001) layers, 5.3 Å apart.", "This is the lowest state found from seven collinear starts. The list's distances and energies, per Rh, are from rougher runs with fewer k-points, on the structure relaxed from parallel spins. With the full k-points, and relaxed only where that promised a gain, this state lies 1.0 meV per Rh below parallel spins. Relaxing this order promised next to no gain, so its structure is the one to which the parallel start relaxed."]}}